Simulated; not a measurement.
{"formula": "NdNi2In", "space_group": "Pmma", "property": "phonon-limited electrical resistivity", "method": {"name": "Harmonic phonons and their coupling to the electrons by linear response in r²SCAN, without spin–orbit coupling, and then the Boltzmann equation, whose result our own script scales to the converged plasma energy", "program": "our DFT code", "known_error": "In our tests it gave 0.35 to 1.6 times the measured resistivities of 37 compounds, and typically 0.85 times, but no crystal in those tests has 4f moments."}, "notes": ["The mesh of phonons stands for a supercell 12 Å wide. The electrons' smearing of 0.4 eV, with which the phonons were calculated, can hide a weak charge-density wave. For the sums over the Fermi surface, the phonons and their coupling were interpolated onto a much denser mesh.", "The resistivity that is given without an axis is the inverse of the conductivity's mean over directions, the mean free path is a mean too, and the plasma energy a root mean square.", "The 4f moments of Nd, which would scatter the carriers too, are left out.", "In our tests on 20 superconductors, λ in r²SCAN was typically 1.5 times the value inferred from experiment.", "The remaining notes are on the crystal's structure and ground state.", "Nd is calculated as trivalent, with its 4f electrons held in the core, so their moment and levels are left out. Its PAW file is pslibrary's, regenerated with an added f projector that was set by agreement with VASP."], "caution": "Some of these results are doubtful; see the notes after them.", "values": {"resistivity_300K_microohm_cm": 24, "resistivity_by_axis_300K_microohm_cm": {"a": 22, "b": 21, "c": 35}, "resistivity_rise_300K_percent_per_K": 0.35, "resistivity_77K_microohm_cm": 4.6, "resistivity_of_8nm_wire_along_best_of_three_axes_300K_microohm_cm": 34, "current_weighted_mean_free_path_300K_nm": 7.4, "drude_lifetime_300K_fs": 14, "electronic_thermal_conductivity_by_wiedemann_franz_300K_W_per_m_K": 30, "plasma_energy_eV": 3.7, "plasma_energy_by_axis_eV": {"a": 3.9, "b": 4.0, "c": 3.3}, "root_mean_square_fermi_speed_1e6_m_per_s": 0.45, "states_of_both_spins_at_fermi_level_per_eV_per_atom": 0.5, "electron_phonon_coupling_lambda": 0.3, "transport_electron_phonon_coupling": 0.29, "phonon_energy_below_which_half_of_the_transport_coupling_lies_meV": 13, "phonon_energy_below_which_half_of_the_resistivity_at_77K_lies_meV": 11}, "structure": {"cell": {"a": 5.172, "b": 4.051, "c": 7.104}, "sites": [["Nd", "2e", 0.25, 0, 0.2748], ["Ni", "2b", 0, 0.5, 0], ["Ni", "2e", 0.25, 0, 0.895], ["In", "2f", 0.25, 0.5, 0.6603]], "relaxed_in": "r²SCAN", "starting_structure": "a calculated one from the Materials Project"}, "ground_state": {"method": "r²SCAN", "program": "our DFT code", "energy_above_hull_meV_per_atom": 0, "magnetic_order_without_4f_moments": "none"}, "notes_on_the_results": {"notes": ["The density of states is averaged over much less than 0.1 eV, and a mean over that range differs from it.", "In μΩ cm, the resistivity is 1207 times the transport coupling, λ_tr, over the square of the plasma energy in eV, times 0.97 for how fully 300 K excites the phonons, and times 1.01 for the rest: the current favours the states that scatter least, and the bands change within kT of the Fermi level. The rise with temperature and the value at 77 K are by Ziman's formula, which at 77 K lay 10 to 80% above the full Boltzmann equation in our tests.", "The wire is a square one along b, the best of three directions at right angles, whose walls scatter every electron diffusely. Wires in other directions may differ: in our two tests on cubic metals, they gave up to 7% more in NiAl, and about twice as much in ReO₃.", "The mean free path isn't scaled to the converged plasma energy, and its convergence with the mesh for the Fermi surface wasn't checked. With an eighth of the points on the mesh for the Fermi surface, the resistivity comes out within 1%, and the wire's differs by 1%. The full mesh's density of states is within 3% of the converged one. The phonons' own mesh wasn't refined. At q = (0, 0, 0.5), q = (0, 0.5, 0), q = (0, 0.5, 0.5), q = (0.5, 0, 0.5), q = (0.5, 0.5, 0) and q = (0.5, 0.5, 0.5) in the reciprocal axes of the cell that is given, where a distortion would double the primitive cell, the phonons are merely interpolated, so an instability there could be missed."]}, "run_times": {"this_property": ["Our DFT code, r²SCAN single point, 2 runs (8 atoms): 7 s (72 k-points) and 24 s (560 k-points) on 4 vCPUs (AMD EPYC).", "Our DFT code, r²SCAN relaxation (8 atoms, 280 k-points, 2 steps): 8 s on 16 vCPUs (AMD EPYC).", "Our DFT code, r²SCAN DFPT electron–phonon coupling with its ground state, Boltzmann resistivity and Eliashberg equations (8 atoms, 324 k-points, 12-point q-mesh, 6,144-point fine k- and q-mesh): 19 min on 60 vCPUs (Intel Xeon).", "Together these used 19 vCPU-hours."]}}